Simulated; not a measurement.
{"formula": "Pb2BiSbO8", "space_group": "Cmmm", "property": "spin–orbit splittings at the band edges", "method": {"name": "r²SCAN with spin–orbit coupling", "program": "dft", "known_error": "In our tests on 11 semiconductors with no atom heavier than tellurium, r²SCAN's split-off energies were typically 5% under the measured ones (in Carrier and Wei, arXiv:cond-mat/0403409), while its gaps are usually too narrow, and its spin splittings have had only one test against measurement (Sakano et al., arXiv:1205.3005)."}, "notes": ["The bands, and so the gap, were made self-consistent with spin–orbit coupling, with no atom moved.", "The crystal has an inversion, which with time reversal keeps every level twofold, so no band's spins are split.", "Coordinates of k are in the reciprocal axes of the conventional cell."], "caution": "The crystal's structure or ground state is in some doubt; see the notes after the results.", "values": {"r²SCAN_gap_without_the_coupling_eV": 0.44, "r²SCAN_gap_with_the_coupling_eV": 0.42, "valence_top_at": "near k = (0.43, 0.51, 0.5)", "conduction_bottom_at": "near k = (0.01, 0.55, 0)", "valence_spin_splitting_meV": 0, "valence_spin_splitting_coefficient_α_eV_Å": 0, "conduction_spin_splitting_meV": 0, "conduction_spin_splitting_coefficient_α_eV_Å": 0}, "structure": {"cell": {"a": 6.985, "b": 7.07, "c": 6.834}, "sites": [["Pb", "4k", 0, 0, 0.2565], ["Bi", "2b", 0.5, 0, 0], ["Sb", "2c", 0.5, 0, 0.5], ["O", "4i", 0, 0.1833, 0], ["O", "4j", 0, 0.2093, 0.5], ["O", "8o", 0.3118, 0, 0.2822]], "relaxed_in": "r²SCAN", "starting_structure": "a calculated one from the Alexandria database"}, "ground_state": {"method": "r²SCAN", "program": "dft", "energy_above_hull_meV_per_atom": 56, "magnetic_order": "none"}, "notes_on_the_results": {"notes": ["Without the coupling, neither edge is a threefold level that lies clear of the other bands, so no split-off energy is given.", "The remaining notes are on the crystal's structure and ground state.", "In r²SCAN, a gap as narrow as this crystal's is often half the real one, or less."]}, "run_times": {"this_property": ["r²SCAN+SOC single point with band energies (12 atoms, 96 k-points, with a search for the band edges over many further k-points): 14 s on 16 vCPUs (Intel Xeon)."]}}